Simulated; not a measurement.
{"reaction": "GeMe3(OMe) → GeHMe3 + HCHO", "what": "β-Hydride elimination from OMe in methoxytrimethylgermane, in the gas", "ligands": {"Me": "methyl", "OMe": "methoxo"}, "about": "Each species is calculated as one uncharged molecule in vacuum, in its lowest form found, whatever its form in a real solid, liquid or vapour. Molecules are chosen to fill series, and some have never been made.", "series": ["β-Hydride elimination from OMe in MMe3(OMe), in the gas", "β-Hydride elimination from X in GeMe3X, in the gas", "β-Hydride elimination from OMe in Ge(OMe)Z3, in the gas"], "method": {"program": "The DFT code, in Gaussian basis sets, with all electrons and scalar relativity (X2C).", "structures": "Shapes, conformers and spins were searched with the learned potential OrbMol-v2. The lowest few of each spin were then relaxed in PBE0-D3(BJ), which also gave the harmonic vibrations. That used x2c-TZVPPall on C and H, and the energies' basis on other atoms.", "energies": "Single points on those structures, each with a search for lower electronic states, in x2c-TZVPPall (quadruple zeta from K on) with added diffuse functions, and with no counterpoise correction. Open shells are unrestricted, and so is a singlet where that lowers it. Each species has the spin that is lowest in ωB97M-V, which is the main method. ωB97M(2) is a double hybrid.", "CCSD(T)": "On restricted Hartree–Fock orbitals, in x2c-TZVPPall, plus MP2's change on going to x2c-QZVPPall with added diffuse functions. Hf to Hg instead have cc-pwCVTZ-PP and cc-pwCVQZ-PP, with core potentials. The valence is correlated, with any shells just under it, and the rest is frozen. It isn't extrapolated to a complete basis.", "thermal_terms": "An ideal gas at 1 bar, of rigid rotors with PBE0-D3(BJ)'s unscaled harmonic vibrations. The entropy of modes under about 100 cm⁻¹ is damped by Grimme's formula. Only one conformer counts, so entropies and free energies of floppy molecules are rough. All the methods share these terms, and the spin–orbit shift.", "charges_and_bond_orders": "Intrinsic charges and spin populations come from the DFT code's own form of intrinsic atomic orbitals, and bond orders are Wiberg–Mayer indices in similar orbitals.", "spin_orbit_coupling": "Only degenerate radicals' first-order lowering is counted, from their PBE0 orbitals, or for a free atom from the DFT code's built-in PBE atom."}, "check_against_measurements": "This kind of step is unchecked, as the check had no such case. On 16 measured enthalpies of reductive elimination (of H2, CH4, SiH4 or a halogen, mostly from groups 13 and 14), ωB97M-V is off by a mean of 11 kJ/mol (3.7%), and passes the marks that were set beforehand.", "check_of_the_search": "Of 139 random reactions that were searched again, with 2.5 times the effort and other random starts, 0 of 263 species and 2 of 32 saddles came out over 4 kJ/mol lower. The largest fall in a barrier was 41 kJ/mol (13%). The reaction enthalpies moved by a mean of 0.1 kJ/mol (0.04%). That leaves out 1 whose repeat hadn't ended.", "products_less_reactants": {"enthalpy_at_298_K_kJ_per_mol": {"ωB97M-V": 127.8, "PBE0-D3(BJ)": 134.0, "r²SCAN-D4": 133.7, "ωB97M(2)": 127.5, "CCSD(T)": 125.9}, "agreement": "The 5 values agree on its sign. They span 8 kJ/mol, or 6% of ωB97M-V's.", "its_parts_kJ_per_mol": {"ωB97M-V electronic energy": 145.5, "spin–orbit shift": 0.0, "PBE0-D3(BJ) zero-point energy": -19.2, "heating to 298 K": 1.5}, "PBE0-D3(BJ)_entropy_at_298_K_J_per_mol_K": 143, "ωB97M-V_Gibbs_energy_at_1_bar_kJ_per_mol": {"298 K": 85, "500 K": 54, "700 K": 24}, "D3(BJ)_dispersion's_part_of_PBE0's_value_kJ_per_mol": 8.4}, "barrier": {"path": "One step, in the reactant's spin, in which a hydrogen moves from the ligand's β carbon to the centre, through a four-membered ring. No other mechanism was searched, and one may be faster.", "search": "It's the lowest found in 16 tries with the learned potential OrbMol-v2, refined in PBE0-D3(BJ). It was followed downhill to both sides in PBE0-D3(BJ) too.", "check_against_measurements": "This reaction counts as unchecked, as the check had too few cases like it. A check on 9 measured activation energies (of β-hydride elimination from alkyls of B, Al and Ga, and of the decay of SiH4, Si2H6 and GeH4) missed its marks, as only 5 gave a saddle in PBE0. With ωB97M-V added for such saddles, 9 of the same cases give one, and ωB97M-V is off by a mean of 10 kJ/mol (6.3%), and most on Si2H6, whose saddle lies under its products. Its changes between like molecules are 83% off, and too few are clear for a verdict.", "from_the_separate_reactants_to_the_saddle_without_tunnelling": {"enthalpy_at_298_K_kJ_per_mol": {"ωB97M-V": 266.3, "PBE0-D3(BJ)": 256.9, "r²SCAN-D4": 251.5, "ωB97M(2)": 272.3, "CCSD(T)": 274.1}, "agreement": "The 5 values agree on its sign. They span 23 kJ/mol, or 8% of ωB97M-V's.", "its_parts_kJ_per_mol": {"ωB97M-V electronic energy": 281.1, "spin–orbit shift": 0.0, "PBE0-D3(BJ) zero-point energy": -13.5, "heating to 298 K": -1.3}, "PBE0-D3(BJ)_entropy_at_298_K_J_per_mol_K": -9, "ωB97M-V_Gibbs_energy_at_1_bar_kJ_per_mol": {"298 K": 269, "500 K": 271, "700 K": 272}, "D3(BJ)_dispersion's_part_of_PBE0's_value_kJ_per_mol": -1.6}, "saddle_in_PBE0-D3(BJ)": {"imaginary_wavenumber_cm⁻¹": 521, "breaking": [{"bond": "C–H", "length_Å": 1.295, "order": 0.55}, {"bond": "Ge–O", "length_Å": 2.311, "order": 0.15}], "forming": [{"bond": "Ge–H", "length_Å": 1.756, "order": 0.29}], "moving_hydrogen's_intrinsic_charge_e": -0.01, "centre's_intrinsic_charge_e": 1.19, "atoms_Å": "Ge 0.000 0.000 0.000; C 1.058 -0.015 1.610; H 1.033 -1.013 2.053; H 2.087 0.236 1.355; H 0.683 0.733 2.302; C 0.138 -1.779 -0.853; H -0.386 -2.506 -0.225; H 1.179 -2.089 -0.946; H -0.326 -1.777 -1.840; C -1.834 0.581 -0.107; H -2.495 -0.285 -0.039; H -1.991 1.073 -1.066; H -2.038 1.296 0.685; C 1.010 1.917 -1.059; O 0.440 2.268 0.053; H 0.935 0.655 -1.335; H 2.116 1.959 -1.131; H 0.560 2.248 -2.019"}}, "rates": {"method": "Transition-state theory for this one path, with no tunnelling or recrossing. It's capped where the step or its reverse would outrun the collisions of hard spheres 5 Å across. It's the forward rate alone, in the high-pressure limit, so a small molecule at a reactor's pressure can be far slower, and a surface far faster. The rates aren't checked against measurements, and an error of 10 kJ/mol changes one 8-fold at 300 °C. The methods share their entropies, whose error can be tenfold too, and isn't in the spread.", "200 °C": {"log10_of_the_rate_per_s": {"ωB97M-V": -16.9, "PBE0-D3(BJ)": -15.8, "r²SCAN-D4": -15.2, "ωB97M(2)": -17.5, "CCSD(T)": -17.7}, "spread_across_methods_in_powers_of_ten": 2.5, "in_ωB97M-V": {"set_by": "the saddle", "ΔH_kJ_per_mol": 266, "log10_of_the_prefactor_of_exp(−ΔH/RT)_per_s": 12.5}}, "300 °C": {"log10_of_the_rate_per_s": {"ωB97M-V": -11.6, "PBE0-D3(BJ)": -10.8, "r²SCAN-D4": -10.3, "ωB97M(2)": -12.2, "CCSD(T)": -12.4}, "spread_across_methods_in_powers_of_ten": 2.1, "in_ωB97M-V": {"set_by": "the saddle", "ΔH_kJ_per_mol": 265, "log10_of_the_prefactor_of_exp(−ΔH/RT)_per_s": 12.5}}, "400 °C": {"log10_of_the_rate_per_s": {"ωB97M-V": -8.0, "PBE0-D3(BJ)": -7.2, "r²SCAN-D4": -6.8, "ωB97M(2)": -8.4, "CCSD(T)": -8.6}, "spread_across_methods_in_powers_of_ten": 1.8, "in_ωB97M-V": {"set_by": "the saddle", "ΔH_kJ_per_mol": 265, "log10_of_the_prefactor_of_exp(−ΔH/RT)_per_s": 12.6}}}, "species": [{"species": "GeMe3(OMe)", "name": "methoxytrimethylgermane", "formula": "C4H12GeO", "spin": "singlet", "starts_relaxed": {"by the learned potential": 24, "by DFT, until clearly higher": 1}, "in_PBE0-D3(BJ)": {"bonds_to_the_centre": [{"ligand": "Me", "count": 1, "distances_Å": {"Ge–C": 1.935}, "bond_order": 0.91, "relaxed_force_constant_N_per_m": 272, "ligand's_intrinsic_charge_e": -0.24}, {"ligand": "Me", "count": 2, "distances_Å": {"Ge–C": 1.947}, "bond_order": 0.88, "relaxed_force_constant_N_per_m": 257, "ligand's_intrinsic_charge_e": -0.26}, {"ligand": "OMe", "count": 1, "distances_Å": {"Ge–O": 1.792}, "bond_order": 0.75, "relaxed_force_constant_N_per_m": 349, "ligand's_intrinsic_charge_e": -0.46}], "angles_degrees": {"C–Ge–C": [111, 113], "C–Ge–O": [103, 108]}, "centre's_charge_e": {"intrinsic": 1.22, "Bader": 1.82}, "dipole_moment_D": 1.57, "highest_filled_level_eV": -7.22, "orbital_gap_eV": 6.93, "zero_point_energy_kJ_per_mol": 397.9, "entropy_at_298_K_J_per_mol_K": 423, "strongest_harmonic_infrared_bands_[cm⁻¹,km/mol]": [[615, 104], [837, 149], [1130, 176], [2981, 76], [3029, 51]], "atoms_Å": "Ge 0.000 0.000 0.000; C 0.588 -0.250 1.826; H 0.008 -1.036 2.311; H 1.642 -0.530 1.842; H 0.465 0.675 2.388; C 0.283 -1.579 -1.102; H -0.303 -2.415 -0.717; H 1.337 -1.858 -1.093; H -0.022 -1.394 -2.132; C -1.842 0.617 -0.120; H -2.515 -0.126 0.309; H -2.129 0.779 -1.159; H -1.962 1.553 0.427; C 0.895 1.775 -1.906; O 1.073 1.306 -0.598; H 1.027 0.985 -2.657; H 1.643 2.547 -2.101; H -0.095 2.224 -2.058"}}, {"species": "GeHMe3", "name": "trimethylgermane", "formula": "C3H10Ge", "spin": "singlet", "starts_relaxed": {"by the learned potential": 16, "by DFT, until clearly higher": 1}, "in_PBE0-D3(BJ)": {"bonds_to_the_centre": [{"ligand": "H", "count": 1, "distances_Å": {"Ge–H": 1.539}, "bond_order": 0.93, "relaxed_force_constant_N_per_m": 255, "ligand's_intrinsic_charge_e": -0.12}, {"ligand": "Me", "count": 3, "distances_Å": {"Ge–C": 1.95}, "bond_order": 0.93, "relaxed_force_constant_N_per_m": 259, "ligand's_intrinsic_charge_e": -0.25}], "angles_degrees": {"C–Ge–C": [110], "C–Ge–H": [109]}, "centre's_charge_e": {"intrinsic": 0.86, "Bader": 1.55}, "dipole_moment_D": 0.51, "highest_filled_level_eV": -8.25, "orbital_gap_eV": 8.06, "zero_point_energy_kJ_per_mol": 308.7, "entropy_at_298_K_J_per_mol_K": 348, "strongest_harmonic_infrared_bands_[cm⁻¹,km/mol]": [[601, 93], [845, 185], [863, 59], [2094, 179], [3147, 56]], "atoms_Å": "Ge 0.000 0.000 0.000; H 0.802 0.991 -0.862; C -1.352 0.980 1.007; H -0.884 1.719 1.659; H -1.932 0.293 1.624; H -2.035 1.498 0.332; C -0.859 -1.306 -1.164; H -1.434 -2.017 -0.569; H -0.113 -1.858 -1.738; H -1.536 -0.812 -1.862; C 1.216 -0.905 1.227; H 0.664 -1.613 1.847; H 1.983 -1.451 0.678; H 1.708 -0.184 1.881"}}, {"species": "HCHO", "name": "formaldehyde", "formula": "CH2O", "smiles": "C=O", "spin": "singlet"}], "run_times": ["search over shapes, conformers and spins, with the learned potential OrbMol-v2, 3 runs (4 to 18 atoms): 12 to 72 s each on 4 vCPUs (AMD EPYC, Intel Xeon).", "PBE0-D3(BJ) relaxations and vibrations, in the DFT code (18 atoms): 110 s on 8 vCPUs (AMD EPYC).", "single points in four functionals, with PBE0's charges and bond orders, in the DFT code, 2 runs (18 atoms): 75 to 77 s each on 8 vCPUs (AMD EPYC).", "PBE0-D3(BJ) relaxations and vibrations, in the DFT code, 2 runs (4 to 14 atoms): 8 to 91 s each on 4 vCPUs (AMD EPYC).", "single points in four functionals, with PBE0's charges and bond orders, in the DFT code, 2 runs (4 to 14 atoms): 11 to 69 s each on 4 vCPUs (AMD EPYC).", "CCSD(T) in a triple-zeta basis, and MP2 in a quadruple-zeta one, in the DFT code, 3 runs (14 to 18 atoms): 48 to 230 s each on 16 vCPUs (AMD EPYC).", "CCSD(T) in a triple-zeta basis, and MP2 in a quadruple-zeta one, in the DFT code (4 atoms): 4 s on 4 vCPUs (AMD EPYC).", "search for the saddle point, with the learned potential OrbMol-v2 (18 atoms): 239 s on 4 vCPUs (AMD EPYC).", "PBE0-D3(BJ) saddle search and vibrations, in the DFT code (18 atoms): 284 s on 8 vCPUs (AMD EPYC)."]}